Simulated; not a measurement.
{"formula": "ErFeB4", "space_group": "Pbam", "property": "altermagnetism and spin splitting", "method": {"name": "r²SCAN", "program": "Our DFT code and BoltzTraP2 26.3.1", "known_error": "Its classing of a given order agreed with a second analysis for all 137 antiferromagnets in our tests, and r²SCAN overstated the largest splitting by 40% in the one metal that we set against photoemission (Yang et al., arXiv:2405.12575)."}, "notes": ["A mean splitting is over a k-mesh with points where symmetry allows no splitting, which in our tests made it typically 5% too low, and can hide most of a small one.", "The class leaves out the moments of the 4f electrons that are held in the core, and so holds only while those have no order of their own.", "The remaining notes are on the crystal's structure and ground state.", "Er is calculated as trivalent, with its 4f electrons held in the core, so their moment and levels are left out. Its PAW file is pslibrary's, regenerated with an added f projector that was set by agreement with VASP.", "r²SCAN can give a metal moments that are too large, or that the real one lacks, and can choose the wrong order."], "caution": "Some of these results are doubtful; see the notes after them.", "values": {"is_altermagnet_without_4f_moments": true, "largest_spin_moment_within_a_sphere_without_4f_moments_μB": 1.52, "wave_type": "d", "mean_splitting_in_the_top_1_eV_of_filled_states_eV": 0.041, "mean_splitting_in_the_bottom_1_eV_of_empty_states_eV": 0.037, "largest_splitting_in_those_filled_states_eV": 0.25, "largest_spin_polarisation_of_a_current_percent": null, "is_clearly_below_other_sorts_of_order": false, "best_other_order_less_best_altermagnet_meV_per_magnetic_atom": 2.4}, "structure": {"cell": {"a": 5.858, "b": 11.333, "c": 3.382}, "sites": [["Er", "4g", 0.127, 0.1499, 0], ["Fe", "4g", 0.1284, 0.4148, 0], ["B", "4h", 0.0228, 0.6915, 0.5], ["B", "4h", 0.1128, 0.5469, 0.5], ["B", "4h", 0.1385, 0.9679, 0.5], ["B", "4h", 0.2179, 0.816, 0.5]], "relaxed_in": "r²SCAN", "starting_structure": "a calculated one from the Materials Project"}, "ground_state": {"method": "r²SCAN", "program": "our DFT code", "energy_above_hull_meV_per_atom": 0, "magnetic_order_without_4f_moments": "antiferromagnetic", "kind_of_order_is_decided_in_this_method": false}, "notes_on_the_results": {"notes": ["In the calculated order, spins are parallel out to 4.17 Å, and opposed in 2/3 of the Fe–Fe pairs at 4.75 Å and in 3/4 at 5.84 Å. The real crystal's pattern can be another.", "It is an altermagnet, of d-wave type. No translation or inversion takes one spin's atoms to the other's, but a twofold screw rotation does. So the two spins' bands are split, with a sign that changes across two surfaces through Γ. Of the orders that were searched, the best that isn't an altermagnet lies within 4 meV per Fe of it, which is too close to rank. An order that alternates from cell to cell is no altermagnet. For each of the 7 distinct ways to double the cell, the one that is most like this order was also run, with no atom moved from this order's own relaxed structure. The lowest of those, which alternates across the (010) planes, lies within 4 meV per Fe of it, which is too close to rank. The energy that is given for the best other order counts the lowest of the doubled cells too.", "The splittings leave out spin–orbit coupling, and are between each band and the same band of the other spin at its k-point. The largest splitting found in the top 1 eV of the filled states is 0.25 eV, between −0.36 and −0.11 eV from the Fermi level, at a point near k = (0.12, 0.25, 0.36). Bands are paired in order of energy, which understates a splitting where they cross. By BoltzTraP2, at 300 K and with one relaxation time for both spins, a current is polarised by 1% at most, which is less than the k-mesh resolves. Here k is in the reciprocal axes of the conventional cell.", "The remaining notes are on the crystal's structure and ground state.", "The magnetic order is undecided, since the lowest states are too close to rank with confidence."]}, "run_times": {"this_property": ["BoltzTraP2, band interpolation and Boltzmann transport for one spin (24 atoms, 8 bands, 256 irreducible k-points): 3 s on 16 vCPUs (AMD EPYC).", "Our DFT code, r²SCAN single point, 8 runs (spin-polarised): from 19 s (24 atoms, 192 k-points) to 1.7 min (48 atoms, 96 k-points) on 16 vCPUs (AMD EPYC), summing to 7.8 min.", "Together these used 2.1 vCPU-hours."]}}